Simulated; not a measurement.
{"material": "amorphous SiO₂/largely crystalline HfO₂ with an oxide layer of 50% Ge and 50% Ra", "family": "dipole layers between amorphous silica and largely crystalline hafnia", "design": {"dopant": "Ra", "codopant": "Ge", "share": 50}, "added_cations_1e14_per_cm2": {"Ge": 3.63, "Ra": 3.63}, "method": "Learned potentials made this structure. NEP89 quenched the two films, and PET-MAD relaxed them, and then, with every mass set to 25 u, melted the middle of the stack at 5000 K, held it at 3200 K for 4.5 ps, cooled it to 1400 K in 9 ps and then to 100 K, and relaxed it. r²SCAN at 500 eV (PAW, Γ point, dipole correction) then relaxed it for up to 12 steps, towards 0.12 eV/Å. Atoms tagged 0 stayed where the potentials put them, and those tagged 2 moved as one body. The undoped stacks' and crystalline oxides' values were calculated beforehand in the DFT code, with the same PAW files. A threshold shift is the vacuum step of a blank, which is the same stack with a layer of HfO₂, less this stack's.", "check_against_measurements": "This method missed its check: for six elements, differences between mean shifts were 0.32 V off, where 0.25 was allowed and predicting no change gives 0.44. That supports a large change's direction, and not its size. The other quantities are unchecked. No measured shift was compared for Ge. No measured shift was compared for Ra.", "limits": "There is no silicon channel, gate metal or fixed charge, and the layer was put at the interface by hand. The potentials have no explicit long-range electrostatics. PET-MAD's energies favour large dipoles more than r²SCAN's do, so it probably exaggerates differences between layers. The slab's free faces can set its gap. The melt's height is fixed by an assumed volume for each oxide, which the added thickness mostly repeats.", "note": "This is one small glass. Its step scatters from glass to glass by 0.6 to 1.2 V, depending on the layer, so only the mean of many is a prediction. A state's shares are as the DFT code divides it among the atoms, and another division would give other shares.", "zero_of_the_shifts": "The blank only adds HfO₂ to HfO₂, which should shift nothing, yet its vacuum step lies 0.26 ± 0.05 V from that of the stack with no layer, for an unknown cause. So the zero of these shifts is unsure by about that much, and those from the blank were mostly more negative than the measured ones.", "threshold_shift_of_all_cells_V": {"mean": -0.895, "standard_error": 0.082, "cells": 118, "mean_from_the_stack_with_no_layer": -0.644}, "left_out_of_the_mean_because": "the gap was under 0.2 eV", "r2SCAN": {"vacuum_step_hafnia_less_silica_eV": -1.229, "slab_gap_eV": 0.006, "highest_filled_state_shares": {"Si": 0.02, "O": 0.94, "Hf": 0.01, "Ge": 0.0, "Ra": 0.02}, "lowest_empty_state_shares": {"Si": 0.01, "O": 0.95, "Hf": 0.02, "Ge": 0.0, "Ra": 0.02}, "threshold_shift_V": 0.377, "largest_force_left_eV_per_angstrom": 0.079, "dopants": {"Ge": {"effective_coordination_number": 3.48, "oxygen_bond_angstrom": 1.772, "share_of_its_oxygens_on_Si": 0.29, "share_of_its_oxygens_on_Hf": 0.64}, "Ra": {"effective_coordination_number": 5.91, "oxygen_bond_angstrom": 2.833, "share_of_its_oxygens_on_Si": 0.26, "share_of_its_oxygens_on_Hf": 0.78}}, "Si_O_Si_bridges": 43, "oxygens_on_one_Si": 10, "O_O_bonds": 0}, "structure_from_the_learned_potentials": {"cell_angstrom": [10.5, 10.5, 30.0], "elements": "Si O Si O O O O O O Si O O O O Si Si O Si O Si O O O O Si O Si Si O O Si O O Si Si Si O O O Si O Si O O O Si Si Si Si O O O O O O O O O O O Si Si O O Si O O Si O O O O O O O Hf Hf O O Hf O O O Hf O O Hf O Hf O O Hf O Hf O O Hf Hf O O Hf O O Hf O O O O Hf Hf Hf O O O O O Hf O Hf O O O O O O O O Hf Hf O O O Hf Hf Hf O O O O O O Hf Hf O Ge O O O O Ge Ge Ge O O O Ra O O O O Ra Ra O Ra", "tags": "00010100001101010001111001111001111101100101001000011001000111011110001111212111112121212121211111221211212122221112212222211211122122121222122211111111111111111111", "positions_angstrom": [[9.522, 5.212, 6.643], [1.116, 10.161, 7.853], [8.882, 2.516, 6.636], [2.531, 9.044, 11.984], [2.77, 6.05, 5.81], [7.351, 6.212, 11.559], [8.828, 3.955, 5.859], [6.67, 3.954, 9.209], [2.35, 8.626, 5.928], [1.227, 9.735, 6.264], [1.618, 5.329, 13.527], [9.531, 5.439, 12.799], [7.623, 1.512, 6.369], [4.349, 8.422, 10.179], [9.323, 7.994, 6.582], [3.3, 4.459, 9.404], [2.025, 3.406, 5.548], [4.542, 7.228, 9.093], [2.175, 1.933, 7.598], [3.485, 9.668, 10.803], [9.017, 0.9, 10.746], [0.886, 1.802, 9.798], [2.758, 2.292, 11.856], [5.944, 7.46, 8.275], [6.15, 8.318, 6.895], [4.438, 0.09, 11.711], [0.274, 6.104, 13.623], [9.908, 7.863, 9.695], [2.807, 0.091, 9.646], [8.635, 5.38, 8.01], [1.447, 2.0, 6.141], [6.752, 10.2, 10.814], [6.089, 2.178, 11.099], [3.979, 5.917, 15.746], [8.828, 5.572, 11.371], [1.544, 2.755, 10.991], [1.71, 0.561, 5.42], [4.221, 3.158, 9.597], [6.325, 0.78, 13.327], [3.375, 7.465, 6.378], [9.518, 6.581, 5.8], [9.912, 1.169, 12.083], [7.717, 8.217, 6.475], [4.2, 5.79, 9.776], [3.365, 7.484, 8.004], [2.111, 4.739, 6.524], [0.932, 8.858, 11.983], [8.258, 4.146, 8.985], [6.875, 0.624, 7.535], [3.033, 4.495, 7.819], [9.944, 7.774, 8.088], [0.254, 10.294, 12.312], [0.222, 2.584, 12.0], [5.924, 9.937, 6.987], [8.842, 2.826, 8.234], [8.678, 8.758, 10.206], [4.935, 7.755, 5.923], [0.576, 4.932, 7.022], [10.242, 9.147, 5.894], [0.707, 8.504, 10.402], [8.148, 10.254, 10.017], [5.741, 2.707, 9.611], [5.98, 1.523, 8.527], [9.76, 6.446, 10.388], [5.893, 0.709, 11.754], [8.794, 4.197, 10.507], [7.03, 6.726, 14.276], [1.67, 0.915, 8.751], [10.326, 1.927, 6.264], [8.086, 10.448, 8.38], [1.921, 4.199, 10.236], [0.442, 7.734, 13.094], [8.837, 10.041, 16.852], [7.878, 9.085, 19.842], [1.517, 4.743, 24.575], [1.712, 10.18, 19.357], [8.522, 6.188, 23.045], [3.331, 6.112, 18.831], [8.666, 6.504, 20.855], [0.004, 7.595, 20.549], [5.263, 5.38, 16.758], [10.37, 3.196, 15.627], [6.765, 2.352, 22.569], [9.026, 10.47, 18.719], [1.51, 2.3, 24.512], [5.092, 6.238, 20.822], [3.266, 3.596, 24.151], [2.957, 8.761, 18.695], [6.767, 3.602, 24.156], [4.944, 1.244, 20.983], [5.02, 9.994, 24.572], [3.154, 2.371, 20.422], [10.264, 7.595, 22.554], [3.316, 7.589, 20.273], [8.353, 0.92, 20.817], [1.574, 3.513, 19.85], [7.058, 2.507, 17.545], [2.188, 4.472, 18.154], [6.77, 10.322, 22.758], [8.523, 10.0, 24.57], [6.48, 0.144, 20.402], [3.27, 5.066, 22.76], [2.456, 2.781, 17.017], [6.813, 7.502, 20.382], [10.266, 10.322, 22.748], [5.203, 2.261, 16.807], [3.265, 2.345, 22.564], [4.017, 3.657, 19.124], [5.02, 0.937, 23.049], [10.27, 8.849, 24.138], [1.518, 0.934, 23.037], [10.258, 2.349, 22.558], [0.821, 0.466, 15.168], [1.652, 1.012, 20.904], [7.79, 1.682, 15.71], [8.518, 2.307, 24.521], [5.02, 6.185, 23.048], [0.151, 4.969, 17.818], [3.271, 8.848, 24.142], [6.78, 7.6, 22.563], [3.273, 7.594, 22.559], [3.272, 10.318, 22.751], [5.014, 4.746, 24.58], [8.942, 2.027, 18.119], [5.278, 8.907, 20.431], [1.519, 7.552, 24.507], [3.302, 1.008, 18.885], [9.979, 1.247, 16.214], [6.559, 5.012, 15.031], [8.529, 7.556, 24.52], [6.769, 5.073, 22.766], [6.75, 0.675, 18.517], [8.518, 0.941, 23.043], [1.519, 6.18, 23.041], [5.291, 5.233, 18.843], [5.013, 2.303, 24.525], [6.787, 3.89, 18.942], [5.025, 7.553, 24.518], [8.519, 4.751, 24.576], [10.268, 5.067, 22.756], [1.462, 6.308, 20.814], [6.775, 8.85, 24.148], [10.265, 3.596, 24.147], [1.521, 9.994, 24.562], [6.383, 7.283, 12.642], [8.029, 4.495, 16.436], [9.01, 1.351, 13.413], [1.664, 8.8, 20.889], [6.417, 6.915, 18.579], [7.477, 1.923, 14.012], [3.651, 1.516, 17.191], [9.824, 4.722, 16.266], [2.594, 5.347, 16.307], [4.019, 7.511, 15.623], [10.412, 8.929, 19.076], [1.648, 8.66, 15.886], [3.619, 0.039, 16.311], [10.174, 6.133, 15.202], [0.474, 0.632, 18.048], [7.002, 3.561, 13.774], [2.438, 3.038, 14.231], [5.859, 9.071, 16.629], [4.592, 5.098, 14.456], [9.468, 3.558, 20.208]]}, "structure_after_r2SCAN": {"cell_angstrom": [10.5, 10.5, 30.0], "elements": "Si O Si O O O O O O Si O O O O Si Si O Si O Si O O O O Si O Si Si O O Si O O Si Si Si O O O Si O Si O O O Si Si Si Si O O O O O O O O O O O Si Si O O Si O O Si O O O O O O O Hf Hf O O Hf O O O Hf O O Hf O Hf O O Hf O Hf O O Hf Hf O O Hf O O Hf O O O O Hf Hf Hf O O O O O Hf O Hf O O O O O O O O Hf Hf O O O Hf Hf Hf O O O O O O Hf Hf O Ge O O O O Ge Ge Ge O O O Ra O O O O Ra Ra O Ra", "tags": "00010100001101010001111001111001111101100101001000011001000111011110001111212111112121212121211111221211212122221112212222211211122122121222122211111111111111111111", "positions_angstrom": [[9.522, 5.212, 6.643], [1.116, 10.161, 7.853], [8.882, 2.516, 6.636], [2.591, 9.117, 11.983], [2.77, 6.05, 5.81], [7.466, 6.271, 11.518], [8.828, 3.955, 5.859], [6.67, 3.954, 9.209], [2.35, 8.626, 5.928], [1.227, 9.735, 6.264], [1.779, 5.624, 13.375], [9.685, 5.495, 12.759], [7.623, 1.512, 6.369], [4.37, 8.445, 10.162], [9.323, 7.994, 6.582], [3.326, 4.479, 9.39], [2.025, 3.406, 5.548], [4.542, 7.228, 9.093], [2.175, 1.933, 7.598], [3.552, 9.712, 10.795], [9.036, 1.006, 10.701], [0.865, 1.836, 9.755], [2.787, 2.262, 11.719], [5.944, 7.46, 8.275], [6.15, 8.318, 6.895], [4.525, 0.112, 11.711], [0.372, 6.32, 13.526], [9.984, 7.902, 9.681], [2.831, 0.135, 9.659], [8.635, 5.38, 8.01], [1.447, 2.0, 6.141], [6.834, 10.232, 10.846], [6.112, 2.208, 11.095], [4.36, 6.321, 15.594], [8.929, 5.607, 11.341], [1.54, 2.803, 10.909], [1.71, 0.561, 5.42], [4.221, 3.162, 9.604], [6.437, 0.904, 13.334], [3.375, 7.465, 6.378], [9.518, 6.581, 5.8], [9.974, 1.254, 12.01], [7.717, 8.217, 6.475], [4.222, 5.795, 9.78], [3.365, 7.484, 8.004], [2.111, 4.739, 6.524], [0.997, 8.96, 11.881], [8.258, 4.146, 8.985], [6.875, 0.624, 7.535], [3.033, 4.495, 7.819], [9.944, 7.774, 8.088], [0.341, 10.404, 12.175], [0.289, 2.676, 11.969], [5.924, 9.937, 6.987], [8.842, 2.826, 8.234], [8.795, 8.829, 10.248], [4.935, 7.755, 5.923], [0.576, 4.932, 7.022], [10.242, 9.147, 5.894], [0.817, 8.556, 10.311], [8.208, 10.299, 10.012], [5.746, 2.708, 9.603], [5.98, 1.523, 8.527], [9.872, 6.48, 10.371], [5.975, 0.747, 11.771], [8.841, 4.225, 10.494], [7.357, 6.908, 14.153], [1.67, 0.915, 8.751], [10.326, 1.927, 6.264], [8.086, 10.448, 8.38], [1.944, 4.248, 10.231], [0.423, 7.9, 12.98], [9.203, 10.375, 16.751], [8.286, 9.509, 19.68], [1.974, 5.208, 24.427], [2.16, 10.616, 19.162], [8.979, 6.653, 22.897], [3.758, 6.545, 18.706], [9.124, 6.956, 20.704], [0.453, 8.031, 20.419], [5.612, 5.781, 16.619], [10.665, 3.508, 15.471], [7.222, 2.817, 22.421], [9.452, 10.898, 18.621], [1.967, 2.764, 24.364], [5.546, 6.67, 20.659], [3.722, 4.06, 24.003], [3.43, 9.202, 18.506], [7.224, 4.067, 24.007], [5.382, 1.69, 20.82], [5.477, 10.458, 24.423], [3.601, 2.794, 20.29], [10.72, 8.06, 22.406], [3.797, 8.064, 20.132], [8.797, 1.334, 20.625], [2.032, 3.962, 19.71], [7.456, 2.901, 17.466], [2.568, 4.926, 18.008], [7.227, 10.787, 22.61], [8.98, 10.465, 24.421], [6.893, 0.55, 20.266], [3.727, 5.531, 22.611], [2.878, 3.279, 16.859], [7.275, 7.91, 20.233], [10.723, 10.786, 22.6], [5.616, 2.817, 16.666], [3.722, 2.81, 22.416], [4.426, 4.117, 18.986], [5.477, 1.402, 22.901], [10.727, 9.314, 23.989], [1.974, 1.398, 22.889], [10.715, 2.814, 22.41], [1.166, 0.897, 14.909], [2.115, 1.442, 20.722], [8.046, 1.926, 15.633], [8.975, 2.772, 24.373], [5.477, 6.649, 22.9], [0.504, 5.284, 17.68], [3.728, 9.312, 23.994], [7.237, 8.065, 22.415], [3.73, 8.058, 22.411], [3.729, 10.783, 22.603], [5.471, 5.21, 24.431], [9.38, 2.406, 17.925], [5.701, 9.313, 20.302], [1.976, 8.017, 24.359], [3.736, 1.472, 18.696], [10.277, 1.567, 16.027], [6.834, 5.212, 14.911], [8.986, 8.021, 24.372], [7.226, 5.538, 22.618], [7.138, 1.08, 18.382], [8.974, 1.406, 22.895], [1.976, 6.644, 22.893], [5.742, 5.667, 18.698], [5.47, 2.767, 24.377], [7.188, 4.287, 18.865], [5.482, 8.018, 24.37], [8.976, 5.215, 24.428], [10.725, 5.532, 22.607], [1.921, 6.771, 20.668], [7.232, 9.315, 23.999], [10.722, 4.061, 23.999], [1.978, 10.458, 24.414], [6.62, 7.466, 12.572], [8.331, 4.743, 16.317], [9.115, 1.396, 13.37], [2.154, 9.255, 20.707], [6.922, 7.293, 18.427], [7.615, 2.074, 13.954], [4.091, 2.008, 17.026], [10.121, 4.996, 16.18], [2.916, 5.925, 16.184], [4.506, 7.897, 15.378], [10.847, 9.41, 18.997], [2.178, 9.094, 15.646], [4.042, 0.58, 16.068], [10.392, 6.395, 15.111], [0.914, 0.973, 17.757], [7.18, 3.709, 13.66], [2.703, 3.301, 14.109], [6.403, 9.453, 16.436], [4.88, 5.396, 14.335], [9.87, 4.043, 20.104]]}, "run_times": ["melt and quench of 2 cells with the learned potential PET-MAD, 64 runs (164 atoms): 2,034 to 4,594 s each on 4 vCPUs (AMD EPYC, Intel Xeon).", "r²SCAN relaxation, 128 runs (164 atoms): 271 to 3,019 s each on 16 vCPUs (AMD EPYC, Intel Xeon).", "HSE06 single point, 4 runs (164 atoms): 438 to 837 s each on 16 vCPUs (AMD EPYC, Intel Xeon)."]}